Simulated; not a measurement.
{"formula": "Bi3O4F", "space_group": "C2", "property": "spin–orbit splittings at the band edges", "method": {"name": "r²SCAN with spin–orbit coupling", "program": "dft", "known_error": "In our tests on 11 semiconductors with no atom heavier than tellurium, r²SCAN's split-off energies were typically 5% under the measured ones (in Carrier and Wei, arXiv:cond-mat/0403409), while its gaps are usually too narrow, and its spin splittings have had only one test against measurement (Sakano et al., arXiv:1205.3005)."}, "notes": ["The bands, and so the gap, were made self-consistent with spin–orbit coupling, with no atom moved.", "Coordinates of k are in the reciprocal axes of the conventional cell.", "The remaining notes are on the crystal's structure and ground state.", "With spin–orbit coupling a gap in r²SCAN is usually too narrow, so it needn't be nearer the real one than the gap without."], "caution": "The crystal's structure or ground state is in some doubt; see the notes after the results.", "structure": {"cell": {"a": 17.62, "b": 5.654, "c": 5.755, "beta": 100.12}, "sites": [["Bi", "2a", 0, 0, 0], ["Bi", "2b", 0, 0.4157, 0.5], ["Bi", "4c", 0.1565, 0.9196, 0.5368], ["Bi", "4c", 0.1569, 0.5017, 0.0297], ["O", "4c", 0.0689, 0.1409, 0.3618], ["O", "4c", 0.0705, 0.278, 0.8612], ["O", "4c", 0.0999, 0.7582, 0.7998], ["O", "4c", 0.1035, 0.6661, 0.2984], ["F", "4c", 0.248, 0.5203, 0.7403]], "relaxed_in": "r²SCAN", "starting_structure": "a calculated one from the Alexandria database"}, "values": {"r²SCAN_gap_without_the_coupling_eV": 2.97, "r²SCAN_gap_with_the_coupling_eV": 2.68, "valence_top_at": "near k = (0.42, 0.5, 0)", "conduction_bottom_at": "near k = (0.83, 0, 0)", "valence_spin_splitting_meV": 1, "valence_spin_splitting_coefficient_α_eV_Å": "under 0.05", "conduction_spin_splitting_meV": 28, "conduction_spin_splitting_coefficient_α_eV_Å": 0.27}, "ground_state": {"method": "r²SCAN", "program": "dft", "energy_above_hull_meV_per_atom": 31, "magnetic_order": "none"}, "notes_on_the_results": {"notes": ["Without the coupling, neither edge is a threefold level that lies clear of the other bands, so no split-off energy is given.", "Spins at the valence edge: the band's two branches lie within 1 meV of each other. Near the zone-boundary point k = (0.5, 0.5, 0) they have no splitting that is linear in k, or one with a coefficient under 0.05 eV Å. The fit gives about 0.024, which is too small to be resolved here.", "Spins at the conduction edge: the band's two branches lie 28 meV apart. The edge lies 0.060 Å⁻¹ from the zone-boundary point k = (1, 0, 0), where time reversal makes them meet, and 6.9 meV lower than the band there. Near that point they part by 2αk, with a linear coefficient α of 0.27 eV Å roughly along [1 0 −1], 0.17 along [0 1 0], and 0.10 at right angles to both. The spins mix Rashba's pattern with Dresselhaus's. Their component along any one axis makes up at most 63% of their squared length, with each direction of k weighted by its splitting squared. Rashba's pattern makes up 37% of the spins' squared length, with the same weights.", "The remaining notes are on the crystal's structure and ground state.", "Another structure of this formula, one from the Materials Project in space group P2/c, lies 17 meV per atom below the crystal.", "Without spin–orbit coupling, a wide gap in r²SCAN of an oxide of Bi is typically within about 10% of the measured edge of absorption."]}, "run_times": {"this_property": ["r²SCAN+SOC single point with band energies (16 atoms, 36 k-points, with a search for the band edges over many further k-points): 2.2 min on 16 vCPUs (Intel Xeon)."]}}